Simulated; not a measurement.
{"formula": "VS2", "space_group": "P6_3/mmc", "property": "one free layer's structure and bands, and the energy to peel it off the crystal", "of": {"layer": "kind 2 of 2"}, "method": {"name": "r²SCAN+rVV10, with HSE06 for the gap that is marked so", "program": "dft", "known_error": "Layers with moments or a Hubbard U are all but untested against measurement, and in our tests of r²SCAN+rVV10 on others its exfoliation energies lay within the wide scatter of measurements for three crystals and 35% under the one measurement for a fourth, the gaps of 11 monolayers were on average a fifth narrower than tunnelling spectra give on a substrate (which itself narrows them), and the ionisation energies of three dichalcogenides were within 0.15 eV of the usual values on a substrate, so that with the narrow gaps their affinities came out 0.4 to 0.6 eV too large, while wide-gap BN's ionisation energy was 1.5 eV too small. Those tests were all without HSE06."}, "notes": ["The layer's values leave out spin–orbit coupling.", "The free layer keeps the order of spins that it has within the crystal, and no other was tried.", "The crystal has layers of more than one kind, which stay unlike when they are free, so the energies and the spacing are their means.", "The shortest contact between the crystal's layers is S–S.", "The layer was relaxed with about 14 Å of vacuum between its images, keeping its symmetry, and wasn't tested for distortions or unstable vibrations. Its cell is converged to about 0.3% by its stress, with any steps made between relaxations in fixed cells.", "The space group and the ground state are the bulk crystal's, as are the sizes of the errors in the later notes, though their warnings about the method hold for the layer too.", "The remaining notes are on the crystal's structure and ground state.", "Without a U, r²SCAN+rVV10 can turn an insulating sulfide or selenide with moments into a metal, as r²SCAN did GaV₄S₈ in our tests, though most such metals had no gap in HSE06 either.", "r²SCAN+rVV10 can give a metal moments that are too large, or that the real one lacks, and can choose the wrong order."], "caution": "Some of these results are doubtful; see the notes after them.", "values": {"exfoliation_energy_meV_per_Å2": 22.1, "exfoliation_energy_meV_per_atom": 65, "layer_band_gap_eV": 0.48, "layer_gap_is_direct": false, "layer_least_direct_gap_within_one_spin_eV": 0.79, "layer_valence_top_at": "Γ", "layer_conduction_bottom_at": "a point 0.8 of the way from Γ to M", "layer_band_gap_hse06_eV": 0.92, "layer_ionisation_energy_eV": 6.3, "layer_electron_affinity_eV": 5.82, "layer_magnetic_order": "ferromagnetic", "layer_net_moment_μB_per_formula_unit": 1.0, "layer_thickness_between_outermost_nuclei_Å": 2.96, "layer_strain_when_freed_percent": -1.0, "layer_spacing_in_the_crystal_Å": 5.9, "shortest_contact_between_layers_Å": 3.51}, "structure": {"free_layer": {"layer_group_in_its_standard_setting": "p-6m2", "cell": {"a": 3.172, "b": 3.172, "gamma": 120.0}, "columns": ["element", "x", "y", "height_Å", "moment_within_its_sphere_μB"], "atoms": [["V", 0.6667, 0.3333, 0.0, 0.92], ["S", 0.0, 0.0, -1.482, -0.07], ["S", 0.0, 0.0, 1.482, -0.07]], "relaxed_in": "r²SCAN+rVV10"}, "bulk_crystal": {"cell": {"a": 3.203, "c": 23.602}, "sites": [["V", "2a", 0, 0, 0], ["V", "2b", 0, 0, 0.25], ["S", "4f", "1/3", "2/3", 0.0612], ["S", "4f", "1/3", "2/3", 0.6877]], "relaxed_in": "r²SCAN+rVV10", "starting_structure": "a guess, made by putting other elements into a known structure and scaling its cell"}}, "ground_state": {"method": "r²SCAN+rVV10", "program": "dft", "energy_above_hull_meV_per_atom": 22, "magnetic_order": "ferromagnetic", "kind_of_order_is_decided_in_this_method": false}, "notes_on_the_results": {"notes": ["Those differ slightly, which adds to the error of any difference between the runs, and can by itself fail a check.", "The edges of the layer's gap belong to opposite spins.", "Where the edges lie is less sure than the gap, since other valleys may come close.", "In HSE06, by the DFT code, at the same positions and without spin–orbit coupling, the layer's gap is 0.92 eV. The crystal's gap in HSE06 is zero.", "r²SCAN can give a metal moments that the real one lacks, so the layer's may be false, and so may the gap that it has with them.", "The remaining notes are on the crystal's structure and ground state.", "Another structure of this formula, one from the Materials Project in space group P6_3/mmc too but with its atoms arranged differently, lies 8 meV per atom below the crystal.", "The magnetic order is undecided, since the lowest states are too close to rank with confidence."]}, "run_times": {"this_property": ["r²SCAN+rVV10 single point, 5 runs (12 atoms, 867 k-points, spin-polarised): 10 s to 2.5 min each on 16 vCPUs, summing to 4.3 min.", "r²SCAN+rVV10 single point, 4 runs (3 atoms, spin-polarised, cell with vacuum): from 3 s (100 k-points) to 17 s (289 k-points) on 4 vCPUs, summing to 37 s.", "r²SCAN+rVV10 relaxation in a fixed cell, 5 runs (3 atoms, 289 k-points, spin-polarised, cell with vacuum): from 5 s (3 steps) to 16 s (4 steps) on 16 vCPUs, summing to 41 s.", "r²SCAN+rVV10 relaxation in a fixed cell, 3 runs (3 atoms, 289 k-points, spin-polarised, cell with vacuum): from 10 s (3 steps) to 37 s (4 steps) on 4 vCPUs, summing to 57 s.", "r²SCAN+rVV10 single point with band energies (3 atoms, 100 k-points, bands at 172 k-points, spin-polarised, cell with vacuum): 5 s on 16 vCPUs (AMD EPYC).", "r²SCAN+rVV10 single point with band energies, 4 runs (3 atoms, 100 k-points, spin-polarised, cell with vacuum): from 6 s (bands at 35 k-points) to 23 s (bands at 117 k-points) on 4 vCPUs, summing to 52 s.", "HSE06 single point with band energies, 5 runs (spin-polarised): from 12 s (3 atoms, 98 k-points, bands at 4 k-points, cell with vacuum) to 68 s (12 atoms, 162 k-points, bands at 3 k-points) on 16 vCPUs, summing to 2.0 min.", "HSE06 single point with band energies (12 atoms, 162 k-points, bands at 3 k-points, spin-polarised): 1.7 min on 32 vCPUs (Intel Xeon).", "PBEsol+U single point, 7 runs (25 k-points, spin-polarised): from 5 s (3 atoms, cell with vacuum) to 72 s (12 atoms) on 4 vCPUs, summing to 3.1 min.", "PBEsol+U search for the lowest filling of the orbitals, 2 runs (25 k-points, spin-polarised, light settings): 22 s (3 atoms, cell with vacuum) and 3.7 min (12 atoms) on 4 vCPUs.", "PBEsol+U single point, 6 runs (25 k-points, spin-polarised): from 6 s (3 atoms, cell with vacuum) to 24 s (12 atoms) on 4 vCPUs (Intel Xeon), summing to 85 s.", "HSE06 single point (3 atoms, 98 k-points, spin-polarised, cell with vacuum): 10 s on 16 vCPUs (AMD EPYC).", "Together these used 3.6 vCPU-hours."]}}